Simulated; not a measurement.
{"formula": "Rb3SmTm2S6", "space_group": "C2/m", "property": "band gap", "method": {"name": "HSE06, without phonons or spin–orbit coupling", "program": "our DFT code", "known_error": "In our tests on six semiconductors with 4f electrons in the core, HSE06's gap was narrower than the measured one, mostly an edge of absorption, by 0.35 eV on average and by up to 0.6."}, "notes": ["HSE06's band edges were sought on its k-mesh, at points where the ground state's bands lie at or near their edges, and where its own levels pointed to a narrower gap. So a place that symmetry doesn't fix is usually taken from those bands, and is only rough.", "Real 4f levels can lie within the gap, and absorb light below it.", "Coordinates of k are in the reciprocal axes of the conventional cell.", "The remaining notes are on the crystal's structure and ground state.", "Sm and Tm are calculated as trivalent, with their 4f electrons held in the core, so those moments and levels are left out. Their PAW files are pslibrary's, regenerated with an added f projector that was set by agreement with VASP.", "Sm's empty 4f level may really lie below the conduction band, and narrow the gap. Tm's empty 4f level may really lie below the conduction band, and narrow the gap."], "values": {"band_gap_eV": 3.2, "gap_type": "indirect", "valence_top_at": "Γ", "conduction_bottom_at": "zone-boundary point k = (0, 1, 0)", "least_direct_gap_eV": 3.6, "least_direct_gap_at": "near k = (0.49, 0.35, −0.47)"}, "structure": {"cell": {"a": 6.98, "b": 12.089, "c": 7.957, "beta": 107.02}, "sites": [["Rb", "2a", 0, 0, 0], ["Rb", "4g", 0, 0.3352, 0], ["Sm", "2d", 0, 0.5, 0.5], ["Tm", "4h", 0, 0.1668, 0.5], ["S", "4i", 0.222, 0, 0.6928], ["S", "8j", 0.2357, 0.3288, 0.6935]], "relaxed_in": "r²SCAN+rVV10", "starting_structure": "a calculated one from the Alexandria database"}, "ground_state": {"method": "r²SCAN+rVV10", "program": "our DFT code", "energy_above_hull_meV_per_atom": 3, "band_gap_eV": 2.6, "magnetic_order_without_4f_moments": "none"}, "run_times": {"this_property": ["Our DFT code, HSE06 single point with band energies (12 atoms, 30 k-points, bands at 5 k-points): 4.0 min on 16 vCPUs (Intel Xeon)."]}}